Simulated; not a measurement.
{"material": "amorphous Sc₀.₆Zr₀.₄O₁.₂₄N₀.₃₁ on GaN", "family": "amorphous insulators on GaN and silicon carbide", "design": {"channel": "GaN", "host": "Sc", "guest": "Zr", "share": 0.4, "nitrogen": 0.2}, "what": "one periodic stack of amorphous Sc₀.₆Zr₀.₄O₁.₂₄N₀.₃₁ and GaN(0001), with two interfaces", "formula": "Ga120Sc27Zr18H18N135O63", "method": "Quenched from the melt with the learned potential PET-MAD, and partly relaxed in r²SCAN with the channel's inner planes held. The barriers use this stack's line-up, HSE06 edges for the channel, and dielectric-dependent PBE0 edges for the vibrating glass. The channel is two mirrored halves, whose backs are capped with hydrogen and face each other across a gap.", "check_against_measurements": {"summary": "Barriers for holes were compared with 18 photoemission values from three groups, mostly of simple oxides on GaN. A change of insulator within one group's values was 0.63 eV off, against 1.03 eV for predicting no change, but among the metal oxides alone it was hardly better than predicting no change. Barriers for electrons failed the same check (1.6 eV off, no better than no change), and oxynitrides, the interface's own dipole and the other properties are unchecked.", "properties": {"barrier for holes": {"bar": "missed, with an error in a change of 0.63 eV, where 0.5 was allowed and predicting no change gives 1.03", "least_change_taken_as_resolved": "0.65 eV"}}, "failed": {"barrier for electrons": "an error in a change of 1.63 eV, against a bar of 0.50 and 1.60 for predicting no change"}}, "known_limit": "Against 12 measured cases on GaN and SiC, ten of this method's conduction edges were within about 0.8 eV, as often high as low. MgO's was about 3 eV too low, and that of an oxide of Al and Ti 1.5 eV too high. So a change in the barrier for electrons between insulators was no better than predicting none.", "caveats": ["By our own rule, a cell is partly crystallised if its cations' strongest Bragg peak is over half a perfect crystal's. Glassy ones have 0.15 to 0.4 of it, and some lie between.", "The hybrid's gaps of these glasses can miss those of real films by about 2 eV either way. Silica's is 9.9 eV against a measured 8.9 (Afanas'ev and Stesmans, 2000), and MgO's barriers on GaN are 2.3 eV for holes and 0.1 for electrons, against a measured 1.2 and 2.8 (Supardan and colleagues, 2019)."], "quench_ps": 13.8, "partly_crystallised": false, "strongest_bragg_peak_of_the_cations": 0.485, "barriers_ev": {"electrons": 1.3, "holes": -0.134}, "r2scan_gap_at_one_k_point_ev": 1.472, "largest_force_left_ev_angstrom": 0.118, "structure_from_learned_potential": {"lattice_angstrom": [[9.567, 5.524, 0.0], [-9.567, 5.524, 0.0], [0.0, 0.0, 46.572]], "sites_fractional": [["Ga", 0.9969, 0.5006, 0.6032], ["Ga", 0.1677, 0.8306, 0.6021], ["Ga", 0.9988, 0.9997, 0.6022], ["Ga", 0.1645, 0.3338, 0.6025], ["Ga", 0.3324, 0.6669, 0.6033], ["Ga", 0.3312, 0.1665, 0.6021], ["Ga", 0.4994, 0.499, 0.6038], ["Ga", 0.6643, 0.8317, 0.6023], ["Ga", 0.4998, 0.0005, 0.6015], ["Ga", 0.6645, 0.3324, 0.6006], ["Ga", 0.8286, 0.6631, 0.6037], ["Ga", 0.8328, 0.1668, 0.6015], ["N", 0.1662, 0.6655, 0.5884], ["N", 0.3329, 0.0009, 0.5886], ["N", 0.1635, 0.1664, 0.5887], ["N", 0.3325, 0.4993, 0.5893], ["N", 0.4993, 0.8333, 0.5887], ["N", 0.4969, 0.3324, 0.5885], ["N", 0.664, 0.6651, 0.5887], ["N", 0.8318, 0.9983, 0.589], ["N", 0.6663, 0.1662, 0.5882], ["N", 0.8313, 0.5002, 0.5886], ["N", 0.9984, 0.8313, 0.59], ["N", 0.9987, 0.3336, 0.5887], ["Ga", 0.1668, 0.6664, 0.5468], ["Ga", 0.3333, 0.0002, 0.5466], ["Ga", 0.1662, 0.1669, 0.5467], ["Ga", 0.3336, 0.5001, 0.5472], ["Ga", 0.4998, 0.8329, 0.5467], ["Ga", 0.4994, 0.3336, 0.5466], ["Ga", 0.6663, 0.6661, 0.5469], ["Ga", 0.833, 0.9995, 0.5467], ["Ga", 0.6667, 0.1665, 0.5463], ["Ga", 0.8338, 0.5007, 0.5468], ["Ga", 0.9996, 0.8326, 0.5473], ["Ga", 0.0002, 0.3338, 0.5468], ["N", 0.0, 0.5, 0.5329], ["N", 0.1667, 0.8333, 0.5329], ["N", 0.0, 0.0, 0.5329], ["N", 0.1667, 0.3333, 0.5329], ["N", 0.3333, 0.6667, 0.5329], ["N", 0.3333, 0.1667, 0.5329], ["N", 0.5, 0.5, 0.5329], ["N", 0.6667, 0.8333, 0.5329], ["N", 0.5, 0.0, 0.5329], ["N", 0.6667, 0.3333, 0.5329], ["N", 0.8333, 0.6667, 0.5329], ["N", 0.8333, 0.1667, 0.5329], ["Ga", 0.0, 0.5, 0.4909], ["Ga", 0.1667, 0.8333, 0.4909], ["Ga", 0.0, 0.0, 0.4909], ["Ga", 0.1667, 0.3333, 0.4909], ["Ga", 0.3333, 0.6667, 0.4909], ["Ga", 0.3333, 0.1667, 0.4909], ["Ga", 0.5, 0.5, 0.4909], ["Ga", 0.6667, 0.8333, 0.4909], ["Ga", 0.5, 0.0, 0.4909], ["Ga", 0.6667, 0.3333, 0.4909], ["Ga", 0.8333, 0.6667, 0.4909], ["Ga", 0.8333, 0.1667, 0.4909], ["N", 0.1667, 0.6667, 0.4772], ["N", 0.3333, 1.0, 0.4772], ["N", 0.1667, 0.1667, 0.4772], ["N", 0.3333, 0.5, 0.4772], ["N", 0.5, 0.8333, 0.4772], ["N", 0.5, 0.3333, 0.4772], ["N", 0.6667, 0.6667, 0.4772], ["N", 0.8333, 1.0, 0.4772], ["N", 0.6667, 0.1667, 0.4772], ["N", 0.8333, 0.5, 0.4772], ["N", 0.0, 0.8333, 0.4772], ["N", 1.0, 0.3333, 0.4772], ["Ga", 0.1667, 0.6667, 0.4352], ["Ga", 0.3333, 1.0, 0.4352], ["Ga", 0.1667, 0.1667, 0.4352], ["Ga", 0.3333, 0.5, 0.4352], ["Ga", 0.5, 0.8333, 0.4352], ["Ga", 0.5, 0.3333, 0.4352], ["Ga", 0.6667, 0.6667, 0.4352], ["Ga", 0.8333, 1.0, 0.4352], ["Ga", 0.6667, 0.1667, 0.4352], ["Ga", 0.8333, 0.5, 0.4352], ["Ga", 0.0, 0.8333, 0.4352], ["Ga", 1.0, 0.3333, 0.4352], ["N", 0.0, 0.5, 0.4214], ["N", 0.1667, 0.8333, 0.4214], ["N", 0.0, 0.0, 0.4214], ["N", 0.1667, 0.3333, 0.4214], ["N", 0.3333, 0.6667, 0.4214], ["N", 0.3333, 0.1667, 0.4214], ["N", 0.5, 0.5, 0.4214], ["N", 0.6667, 0.8333, 0.4214], ["N", 0.5, 0.0, 0.4214], ["N", 0.6667, 0.3333, 0.4214], ["N", 0.8333, 0.6667, 0.4214], ["N", 0.8333, 0.1667, 0.4214], ["Ga", 0.0, 0.5, 0.3794], ["Ga", 0.1667, 0.8333, 0.3794], ["Ga", 0.0, 0.0, 0.3794], ["Ga", 0.1667, 0.3333, 0.3794], ["Ga", 0.3333, 0.6667, 0.3794], ["Ga", 0.3333, 0.1667, 0.3794], ["Ga", 0.5, 0.5, 0.3794], ["Ga", 0.6667, 0.8333, 0.3794], ["Ga", 0.5, 0.0, 0.3794], ["Ga", 0.6667, 0.3333, 0.3794], ["Ga", 0.8333, 0.6667, 0.3794], ["Ga", 0.8333, 0.1667, 0.3794], ["N", 0.1667, 0.6667, 0.3656], ["N", 0.3333, 1.0, 0.3656], ["N", 0.1667, 0.1667, 0.3656], ["N", 0.3333, 0.5, 0.3656], ["N", 0.5, 0.8333, 0.3656], ["N", 0.5, 0.3333, 0.3656], ["N", 0.6667, 0.6667, 0.3656], ["N", 0.8333, 1.0, 0.3656], ["N", 0.6667, 0.1667, 0.3656], ["N", 0.8333, 0.5, 0.3656], ["N", 0.0, 0.8333, 0.3656], ["N", 1.0, 0.3333, 0.3656], ["H", 0.3333, 1.0, 0.3437], ["H", 0.1667, 0.1667, 0.3437], ["H", 0.3333, 0.5, 0.3437], ["H", 0.5, 0.8333, 0.3437], ["H", 0.6667, 0.6667, 0.3437], ["H", 0.6667, 0.1667, 0.3437], ["H", 0.8333, 0.5, 0.3437], ["H", 0.0, 0.8333, 0.3437], ["H", 1.0, 0.3333, 0.3437], ["Ga", 0.0005, 0.4986, 0.9994], ["Ga", 0.1679, 0.8315, 0.9977], ["Ga", 0.006, 0.0036, 0.0009], ["Ga", 0.1647, 0.3347, 0.9973], ["Ga", 0.331, 0.6663, 0.0003], ["Ga", 0.3332, 0.1692, 0.0015], ["Ga", 0.4976, 0.5017, 0.0012], ["Ga", 0.6658, 0.8338, 0.0025], ["Ga", 0.5022, 0.0017, 0.9994], ["Ga", 0.6654, 0.3338, 0.0008], ["Ga", 0.8338, 0.6672, 0.0089], ["Ga", 0.8341, 0.1714, 0.9997], ["N", 0.1641, 0.6673, 0.014], ["N", 0.3326, 0.9989, 0.0132], ["N", 0.1674, 0.1692, 0.0143], ["N", 0.3317, 0.5002, 0.0136], ["N", 0.4992, 0.8343, 0.0137], ["N", 0.5007, 0.3366, 0.0144], ["N", 0.6658, 0.6665, 0.0151], ["N", 0.8359, 0.0014, 0.0135], ["N", 0.6657, 0.1683, 0.014], ["N", 0.8333, 0.4995, 0.0143], ["N", 0.003, 0.8345, 0.0137], ["N", 0.9994, 0.3346, 0.0142], ["Ga", 0.1661, 0.6668, 0.0555], ["Ga", 0.3334, 0.9996, 0.0553], ["Ga", 0.1671, 0.1682, 0.0558], ["Ga", 0.3318, 0.4992, 0.0555], ["Ga", 0.4989, 0.8335, 0.0559], ["Ga", 0.5001, 0.3336, 0.0561], ["Ga", 0.6646, 0.6663, 0.0574], ["Ga", 0.8344, 0.0012, 0.0557], ["Ga", 0.6666, 0.1663, 0.0558], ["Ga", 0.8339, 0.4975, 0.0568], ["Ga", 0.0034, 0.836, 0.0566], ["Ga", 0.0006, 0.3334, 0.0555], ["N", 0.0, 0.5, 0.0695], ["N", 0.1667, 0.8333, 0.0695], ["N", 0.0, 0.0, 0.0695], ["N", 0.1667, 0.3333, 0.0695], ["N", 0.3333, 0.6667, 0.0695], ["N", 0.3333, 0.1667, 0.0695], ["N", 0.5, 0.5, 0.0695], ["N", 0.6667, 0.8333, 0.0695], ["N", 0.5, 0.0, 0.0695], ["N", 0.6667, 0.3333, 0.0695], ["N", 0.8333, 0.6667, 0.0695], ["N", 0.8333, 0.1667, 0.0695], ["Ga", 0.0, 0.5, 0.1115], ["Ga", 0.1667, 0.8333, 0.1115], ["Ga", 0.0, 0.0, 0.1115], ["Ga", 0.1667, 0.3333, 0.1115], ["Ga", 0.3333, 0.6667, 0.1115], ["Ga", 0.3333, 0.1667, 0.1115], ["Ga", 0.5, 0.5, 0.1115], ["Ga", 0.6667, 0.8333, 0.1115], ["Ga", 0.5, 0.0, 0.1115], ["Ga", 0.6667, 0.3333, 0.1115], ["Ga", 0.8333, 0.6667, 0.1115], ["Ga", 0.8333, 0.1667, 0.1115], ["N", 0.1667, 0.6667, 0.1253], ["N", 0.3333, 1.0, 0.1253], ["N", 0.1667, 0.1667, 0.1253], ["N", 0.3333, 0.5, 0.1253], ["N", 0.5, 0.8333, 0.1253], ["N", 0.5, 0.3333, 0.1253], ["N", 0.6667, 0.6667, 0.1253], ["N", 0.8333, 1.0, 0.1253], ["N", 0.6667, 0.1667, 0.1253], ["N", 0.8333, 0.5, 0.1253], ["N", 0.0, 0.8333, 0.1253], ["N", 1.0, 0.3333, 0.1253], ["Ga", 0.1667, 0.6667, 0.1673], ["Ga", 0.3333, 1.0, 0.1673], ["Ga", 0.1667, 0.1667, 0.1673], ["Ga", 0.3333, 0.5, 0.1673], ["Ga", 0.5, 0.8333, 0.1673], ["Ga", 0.5, 0.3333, 0.1673], ["Ga", 0.6667, 0.6667, 0.1673], ["Ga", 0.8333, 1.0, 0.1673], ["Ga", 0.6667, 0.1667, 0.1673], ["Ga", 0.8333, 0.5, 0.1673], ["Ga", 0.0, 0.8333, 0.1673], ["Ga", 1.0, 0.3333, 0.1673], ["N", 0.0, 0.5, 0.181], ["N", 0.1667, 0.8333, 0.181], ["N", 0.0, 0.0, 0.181], ["N", 0.1667, 0.3333, 0.181], ["N", 0.3333, 0.6667, 0.181], ["N", 0.3333, 0.1667, 0.181], ["N", 0.5, 0.5, 0.181], ["N", 0.6667, 0.8333, 0.181], ["N", 0.5, 0.0, 0.181], ["N", 0.6667, 0.3333, 0.181], ["N", 0.8333, 0.6667, 0.181], ["N", 0.8333, 0.1667, 0.181], ["Ga", 0.0, 0.5, 0.2231], ["Ga", 0.1667, 0.8333, 0.2231], ["Ga", 0.0, 0.0, 0.2231], ["Ga", 0.1667, 0.3333, 0.2231], ["Ga", 0.3333, 0.6667, 0.2231], ["Ga", 0.3333, 0.1667, 0.2231], ["Ga", 0.5, 0.5, 0.2231], ["Ga", 0.6667, 0.8333, 0.2231], ["Ga", 0.5, 0.0, 0.2231], ["Ga", 0.6667, 0.3333, 0.2231], ["Ga", 0.8333, 0.6667, 0.2231], ["Ga", 0.8333, 0.1667, 0.2231], ["N", 0.1667, 0.6667, 0.2368], ["N", 0.3333, 1.0, 0.2368], ["N", 0.1667, 0.1667, 0.2368], ["N", 0.3333, 0.5, 0.2368], ["N", 0.5, 0.8333, 0.2368], ["N", 0.5, 0.3333, 0.2368], ["N", 0.6667, 0.6667, 0.2368], ["N", 0.8333, 1.0, 0.2368], ["N", 0.6667, 0.1667, 0.2368], ["N", 0.8333, 0.5, 0.2368], ["N", 0.0, 0.8333, 0.2368], ["N", 1.0, 0.3333, 0.2368], ["H", 0.3333, 1.0, 0.2587], ["H", 0.1667, 0.1667, 0.2587], ["H", 0.3333, 0.5, 0.2587], ["H", 0.5, 0.8333, 0.2587], ["H", 0.6667, 0.6667, 0.2587], ["H", 0.6667, 0.1667, 0.2587], ["H", 0.8333, 0.5, 0.2587], ["H", 0.0, 0.8333, 0.2587], ["H", 1.0, 0.3333, 0.2587], ["N", 0.9821, 0.6518, 0.7424], ["O", 0.5098, 0.181, 0.9134], ["O", 0.9541, 0.8692, 0.8678], ["O", 0.626, 0.0513, 0.6986], ["O", 0.8134, 0.3136, 0.913], ["O", 0.1376, 0.4889, 0.7469], ["Sc", 0.3271, 0.3289, 0.6651], ["O", 0.8603, 0.0053, 0.6944], ["O", 0.6743, 0.8174, 0.963], ["O", 0.1341, 0.4955, 0.9073], ["Sc", 0.5597, 0.2512, 0.8696], ["O", 0.1495, 0.8293, 0.7975], ["Sc", 0.0088, 0.8424, 0.8247], ["O", 0.3856, 0.224, 0.8574], ["O", 0.344, 0.3413, 0.9121], ["Sc", 0.147, 0.3427, 0.7196], ["Sc", 0.6763, 0.1687, 0.6635], ["O", 0.8279, 0.1607, 0.6416], ["Sc", 0.1692, 0.1799, 0.9344], ["Sc", 0.4558, 0.8485, 0.7773], ["Sc", 0.0245, 0.8537, 0.9274], ["O", 0.5072, 0.0074, 0.6419], ["O", 0.3763, 0.2604, 0.7962], ["O", 0.6577, 0.323, 0.6406], ["Zr", 0.1863, 0.4895, 0.8198], ["N", 0.3424, 0.6775, 0.6442], ["O", 0.3035, 0.1638, 0.6419], ["N", 0.1866, 0.0097, 0.7459], ["O", 0.674, 0.5778, 0.7547], ["Sc", 0.8303, 0.8285, 0.6648], ["O", 0.701, 0.9809, 0.9107], ["Zr", 0.6169, 0.6803, 0.9298], ["N", 0.4987, 0.4906, 0.6452], ["O", 0.1912, 0.0152, 0.9133], ["O", 0.1219, 0.2962, 0.8077], ["O", 0.5087, 0.7286, 0.7503], ["Zr", 0.3046, 0.0528, 0.7833], ["O", 0.4546, 0.0078, 0.7994], ["Sc", 0.8204, 0.4296, 0.8309], ["Sc", 0.6578, 0.9051, 0.7189], ["N", 0.3447, 0.1816, 0.9607], ["O", 0.5634, 0.5677, 0.8052], ["N", 0.1666, 0.8328, 0.9561], ["Sc", 0.1507, 0.5109, 0.663], ["O", 0.4772, 0.3374, 0.6922], ["Zr", 0.5009, 0.6599, 0.6652], ["O", 0.9631, 0.6589, 0.9107], ["N", 0.8163, 0.1549, 0.9596], ["O", 0.8348, 0.3295, 0.7465], ["Sc", 0.5302, 0.6584, 0.8374], ["Sc", 0.9678, 0.3107, 0.7727], ["O", 0.6818, 0.2092, 0.8452], ["Sc", 0.6657, 0.1307, 0.9294], ["Zr", 0.3398, 0.0211, 0.9395], ["Zr", 0.6811, 0.7486, 0.7797], ["O", 0.8232, 0.8162, 0.9183], ["O", 0.9868, 0.1337, 0.9127], ["Sc", 0.8251, 0.4734, 0.9319], ["O", 0.5194, 0.5196, 0.9611], ["Sc", 0.1668, 0.9911, 0.6625], ["O", 0.2846, 0.7926, 0.7497], ["N", 0.9892, 0.4989, 0.9587], ["Sc", 0.9469, 0.0678, 0.8093], ["Zr", 0.3606, 0.8573, 0.6675], ["O", 0.3191, 0.4982, 0.6958], ["Sc", 0.666, 0.062, 0.8193], ["Zr", 0.1062, 0.6524, 0.777], ["Zr", 0.8209, 0.6554, 0.8768], ["Zr", 0.1587, 0.8353, 0.7212], ["Sc", 0.3283, 0.6543, 0.7249], ["N", 0.009, 0.3455, 0.6928], ["O", 0.5784, 0.8281, 0.8104], ["O", 0.6762, 0.6921, 0.6931], ["Zr", 0.5011, 0.3497, 0.9376], ["O", 0.7203, 0.3144, 0.696], ["O", 0.7041, 0.4489, 0.8654], ["N", 0.0063, 0.4803, 0.8063], ["N", 0.3236, 0.497, 0.8524], ["Zr", 0.6591, 0.4608, 0.6683], ["O", 0.6982, 0.3831, 0.7989], ["Sc", 0.6435, 0.172, 0.7331], ["O", 0.1385, 0.0578, 0.8177], ["O", 0.8203, 0.0388, 0.8438], ["Zr", 0.9203, 0.4538, 0.7121], ["O", 0.9955, 0.9993, 0.6436], ["O", 0.6713, 0.7193, 0.8699], ["O", 0.0024, 0.5056, 0.6419], ["O", 0.31, 0.6658, 0.9616], ["O", 0.1951, 0.8509, 0.6419], ["O", 0.5041, 0.0128, 0.9592], ["O", 0.8311, 0.5655, 0.6944], ["O", 0.4704, 0.7873, 0.6956], ["Zr", 0.8236, 0.6869, 0.7253], ["O", 0.157, 0.3318, 0.6436], ["Sc", 0.2743, 0.2538, 0.8305], ["O", 0.17, 0.1807, 0.6972], ["Sc", 0.8216, 0.9413, 0.8776], ["N", 0.8559, 0.8547, 0.8032], ["O", 0.0107, 0.9898, 0.9602], ["O", 0.6661, 0.3542, 0.9609], ["O", 0.4517, 0.6598, 0.9097], ["N", 0.3049, 0.9836, 0.6929], ["Sc", 0.976, 0.1696, 0.6666], ["Sc", 0.9898, 0.3176, 0.9341], ["Sc", 0.0046, 0.0234, 0.7268], ["O", 0.6716, 0.5315, 0.9172], ["O", 0.0291, 0.1907, 0.7492], ["O", 0.6241, 0.9988, 0.7531], ["O", 0.829, 0.1486, 0.7944], ["N", 0.1423, 0.3155, 0.958], ["N", 0.4867, 0.2069, 0.751], ["Sc", 0.3508, 0.1607, 0.7169], ["O", 0.1866, 0.6775, 0.6957], ["O", 0.9195, 0.642, 0.8415], ["Zr", 0.5619, 0.3888, 0.7761], ["O", 0.8056, 0.6563, 0.6433], ["Zr", 0.1574, 0.6461, 0.9384], ["Zr", 0.302, 0.4848, 0.8955], ["Zr", 0.8391, 0.9996, 0.9426], ["O", 0.8121, 0.8581, 0.7428], ["O", 0.6646, 0.8188, 0.6428], ["O", 0.9978, 0.8571, 0.6987], ["O", 0.2914, 0.6546, 0.7964]]}, "structure_after_r2scan": {"lattice_angstrom": [[9.567, 5.524, 0.0], [-9.567, 5.524, 0.0], [0.0, 0.0, 46.572]], "sites_fractional": [["Ga", 0.999, 0.502, 0.6028], ["Ga", 0.1696, 0.8324, 0.6023], ["Ga", 0.0006, 0.0009, 0.6021], ["Ga", 0.166, 0.335, 0.6024], ["Ga", 0.3344, 0.6686, 0.6033], ["Ga", 0.3325, 0.1677, 0.6021], ["Ga", 0.5006, 0.5004, 0.6037], ["Ga", 0.666, 0.8327, 0.6023], ["Ga", 0.5015, 0.002, 0.6016], ["Ga", 0.6661, 0.3341, 0.6008], ["Ga", 0.8303, 0.6644, 0.6036], ["Ga", 0.8344, 0.1681, 0.6015], ["N", 0.1681, 0.6676, 0.5884], ["N", 0.3346, 0.0023, 0.5885], ["N", 0.165, 0.1676, 0.5885], ["N", 0.3337, 0.5005, 0.5891], ["N", 0.5016, 0.8354, 0.5886], ["N", 0.4985, 0.3334, 0.5885], ["N", 0.6657, 0.6665, 0.5885], ["N", 0.8334, 0.9996, 0.5889], ["N", 0.6679, 0.1678, 0.5882], ["N", 0.8327, 0.5012, 0.5885], ["N", 0.0005, 0.8326, 0.5899], ["N", 0.0, 0.3344, 0.5885], ["Ga", 0.1672, 0.6667, 0.5469], ["Ga", 0.3335, 0.0004, 0.5468], ["Ga", 0.1664, 0.1671, 0.5468], ["Ga", 0.3337, 0.5003, 0.5473], ["Ga", 0.5, 0.8332, 0.5469], ["Ga", 0.4995, 0.3337, 0.5468], ["Ga", 0.6664, 0.6662, 0.547], ["Ga", 0.8331, 0.9996, 0.5469], ["Ga", 0.6668, 0.1667, 0.5465], ["Ga", 0.8338, 0.5008, 0.5469], ["Ga", 0.9998, 0.8327, 0.5474], ["Ga", 0.0004, 0.3339, 0.5469], ["N", 0.0, 0.5, 0.5329], ["N", 0.1667, 0.8333, 0.5329], ["N", 0.0, 0.0, 0.5329], ["N", 0.1667, 0.3333, 0.5329], ["N", 0.3333, 0.6667, 0.5329], ["N", 0.3333, 0.1667, 0.5329], ["N", 0.5, 0.5, 0.5329], ["N", 0.6667, 0.8333, 0.5329], ["N", 0.5, 0.0, 0.5329], ["N", 0.6667, 0.3333, 0.5329], ["N", 0.8333, 0.6667, 0.5329], ["N", 0.8333, 0.1667, 0.5329], ["Ga", 0.0, 0.5, 0.4909], ["Ga", 0.1667, 0.8333, 0.4909], ["Ga", 0.0, 0.0, 0.4909], ["Ga", 0.1667, 0.3333, 0.4909], ["Ga", 0.3333, 0.6667, 0.4909], ["Ga", 0.3333, 0.1667, 0.4909], ["Ga", 0.5, 0.5, 0.4909], ["Ga", 0.6667, 0.8333, 0.4909], ["Ga", 0.5, 0.0, 0.4909], ["Ga", 0.6667, 0.3333, 0.4909], ["Ga", 0.8333, 0.6667, 0.4909], ["Ga", 0.8333, 0.1667, 0.4909], ["N", 0.1667, 0.6667, 0.4772], ["N", 0.3333, 1.0, 0.4772], ["N", 0.1667, 0.1667, 0.4772], ["N", 0.3333, 0.5, 0.4772], ["N", 0.5, 0.8333, 0.4772], ["N", 0.5, 0.3333, 0.4772], ["N", 0.6667, 0.6667, 0.4772], ["N", 0.8333, 1.0, 0.4772], ["N", 0.6667, 0.1667, 0.4772], ["N", 0.8333, 0.5, 0.4772], ["N", 0.0, 0.8333, 0.4772], ["N", 1.0, 0.3333, 0.4772], ["Ga", 0.1667, 0.6667, 0.4352], ["Ga", 0.3333, 1.0, 0.4352], ["Ga", 0.1667, 0.1667, 0.4352], ["Ga", 0.3333, 0.5, 0.4352], ["Ga", 0.5, 0.8333, 0.4352], ["Ga", 0.5, 0.3333, 0.4352], ["Ga", 0.6667, 0.6667, 0.4352], ["Ga", 0.8333, 1.0, 0.4352], ["Ga", 0.6667, 0.1667, 0.4352], ["Ga", 0.8333, 0.5, 0.4352], ["Ga", 0.0, 0.8333, 0.4352], ["Ga", 1.0, 0.3333, 0.4352], ["N", 0.0, 0.5, 0.4214], ["N", 0.1667, 0.8333, 0.4214], ["N", 0.0, 0.0, 0.4214], ["N", 0.1667, 0.3333, 0.4214], ["N", 0.3333, 0.6667, 0.4214], ["N", 0.3333, 0.1667, 0.4214], ["N", 0.5, 0.5, 0.4214], ["N", 0.6667, 0.8333, 0.4214], ["N", 0.5, 0.0, 0.4214], ["N", 0.6667, 0.3333, 0.4214], ["N", 0.8333, 0.6667, 0.4214], ["N", 0.8333, 0.1667, 0.4214], ["Ga", 0.0, 0.5, 0.3794], ["Ga", 0.1667, 0.8333, 0.3794], ["Ga", 0.0, 0.0, 0.3794], ["Ga", 0.1667, 0.3333, 0.3794], ["Ga", 0.3333, 0.6667, 0.3794], ["Ga", 0.3333, 0.1667, 0.3794], ["Ga", 0.5, 0.5, 0.3794], ["Ga", 0.6667, 0.8333, 0.3794], ["Ga", 0.5, 0.0, 0.3794], ["Ga", 0.6667, 0.3333, 0.3794], ["Ga", 0.8333, 0.6667, 0.3794], ["Ga", 0.8333, 0.1667, 0.3794], ["N", 0.1667, 0.6667, 0.3656], ["N", 0.3333, 1.0, 0.3656], ["N", 0.1667, 0.1667, 0.3656], ["N", 0.3333, 0.5, 0.3656], ["N", 0.5, 0.8333, 0.3656], ["N", 0.5, 0.3333, 0.3656], ["N", 0.6667, 0.6667, 0.3656], ["N", 0.8333, 1.0, 0.3656], ["N", 0.6667, 0.1667, 0.3656], ["N", 0.8333, 0.5, 0.3656], ["N", 0.0, 0.8333, 0.3656], ["N", 1.0, 0.3333, 0.3656], ["H", 0.3333, 1.0, 0.3437], ["H", 0.1667, 0.1667, 0.3437], ["H", 0.3333, 0.5, 0.3437], ["H", 0.5, 0.8333, 0.3437], ["H", 0.6667, 0.6667, 0.3437], ["H", 0.6667, 0.1667, 0.3437], ["H", 0.8333, 0.5, 0.3437], ["H", 0.0, 0.8333, 0.3437], ["H", 1.0, 0.3333, 0.3437], ["Ga", 0.0002, 0.4966, 0.9988], ["Ga", 0.168, 0.8298, 0.9971], ["Ga", 0.0057, 0.0014, 0.0005], ["Ga", 0.1644, 0.3328, 0.9966], ["Ga", 0.3311, 0.6647, 0.9996], ["Ga", 0.3335, 0.1679, 0.0008], ["Ga", 0.4975, 0.5001, 0.0009], ["Ga", 0.6658, 0.8323, 0.0023], ["Ga", 0.5021, 1.0, 0.9992], ["Ga", 0.6654, 0.3322, 0.0001], ["Ga", 0.8335, 0.6657, 0.0085], ["Ga", 0.8339, 0.1695, 0.9992], ["N", 0.1643, 0.6654, 0.0137], ["N", 0.3328, 0.9977, 0.013], ["N", 0.1674, 0.1675, 0.014], ["N", 0.3318, 0.4989, 0.0133], ["N", 0.4992, 0.8327, 0.0135], ["N", 0.5013, 0.3355, 0.0141], ["N", 0.6656, 0.6651, 0.0151], ["N", 0.8361, 0.9999, 0.0134], ["N", 0.6657, 0.167, 0.0138], ["N", 0.833, 0.4979, 0.014], ["N", 0.003, 0.8327, 0.0135], ["N", 0.9995, 0.3329, 0.0139], ["Ga", 0.1662, 0.6667, 0.0552], ["Ga", 0.3333, 0.9994, 0.055], ["Ga", 0.1672, 0.1682, 0.0555], ["Ga", 0.3316, 0.4992, 0.0552], ["Ga", 0.4986, 0.8333, 0.0556], ["Ga", 0.5001, 0.3334, 0.0558], ["Ga", 0.6645, 0.6661, 0.0572], ["Ga", 0.8345, 0.0013, 0.0555], ["Ga", 0.6665, 0.1662, 0.0555], ["Ga", 0.8338, 0.4972, 0.0565], ["Ga", 0.0035, 0.8359, 0.0563], ["Ga", 0.0006, 0.3333, 0.0552], ["N", 0.0, 0.5, 0.0695], ["N", 0.1667, 0.8333, 0.0695], ["N", 0.0, 0.0, 0.0695], ["N", 0.1667, 0.3333, 0.0695], ["N", 0.3333, 0.6667, 0.0695], ["N", 0.3333, 0.1667, 0.0695], ["N", 0.5, 0.5, 0.0695], ["N", 0.6667, 0.8333, 0.0695], ["N", 0.5, 0.0, 0.0695], ["N", 0.6667, 0.3333, 0.0695], ["N", 0.8333, 0.6667, 0.0695], ["N", 0.8333, 0.1667, 0.0695], ["Ga", 0.0, 0.5, 0.1115], ["Ga", 0.1667, 0.8333, 0.1115], ["Ga", 0.0, 0.0, 0.1115], ["Ga", 0.1667, 0.3333, 0.1115], ["Ga", 0.3333, 0.6667, 0.1115], ["Ga", 0.3333, 0.1667, 0.1115], ["Ga", 0.5, 0.5, 0.1115], ["Ga", 0.6667, 0.8333, 0.1115], ["Ga", 0.5, 0.0, 0.1115], ["Ga", 0.6667, 0.3333, 0.1115], ["Ga", 0.8333, 0.6667, 0.1115], ["Ga", 0.8333, 0.1667, 0.1115], ["N", 0.1667, 0.6667, 0.1253], ["N", 0.3333, 1.0, 0.1253], ["N", 0.1667, 0.1667, 0.1253], ["N", 0.3333, 0.5, 0.1253], ["N", 0.5, 0.8333, 0.1253], ["N", 0.5, 0.3333, 0.1253], ["N", 0.6667, 0.6667, 0.1253], ["N", 0.8333, 1.0, 0.1253], ["N", 0.6667, 0.1667, 0.1253], ["N", 0.8333, 0.5, 0.1253], ["N", 0.0, 0.8333, 0.1253], ["N", 1.0, 0.3333, 0.1253], ["Ga", 0.1667, 0.6667, 0.1673], ["Ga", 0.3333, 1.0, 0.1673], ["Ga", 0.1667, 0.1667, 0.1673], ["Ga", 0.3333, 0.5, 0.1673], ["Ga", 0.5, 0.8333, 0.1673], ["Ga", 0.5, 0.3333, 0.1673], ["Ga", 0.6667, 0.6667, 0.1673], ["Ga", 0.8333, 1.0, 0.1673], ["Ga", 0.6667, 0.1667, 0.1673], ["Ga", 0.8333, 0.5, 0.1673], ["Ga", 0.0, 0.8333, 0.1673], ["Ga", 1.0, 0.3333, 0.1673], ["N", 0.0, 0.5, 0.181], ["N", 0.1667, 0.8333, 0.181], ["N", 0.0, 0.0, 0.181], ["N", 0.1667, 0.3333, 0.181], ["N", 0.3333, 0.6667, 0.181], ["N", 0.3333, 0.1667, 0.181], ["N", 0.5, 0.5, 0.181], ["N", 0.6667, 0.8333, 0.181], ["N", 0.5, 0.0, 0.181], ["N", 0.6667, 0.3333, 0.181], ["N", 0.8333, 0.6667, 0.181], ["N", 0.8333, 0.1667, 0.181], ["Ga", 0.0, 0.5, 0.2231], ["Ga", 0.1667, 0.8333, 0.2231], ["Ga", 0.0, 0.0, 0.2231], ["Ga", 0.1667, 0.3333, 0.2231], ["Ga", 0.3333, 0.6667, 0.2231], ["Ga", 0.3333, 0.1667, 0.2231], ["Ga", 0.5, 0.5, 0.2231], ["Ga", 0.6667, 0.8333, 0.2231], ["Ga", 0.5, 0.0, 0.2231], ["Ga", 0.6667, 0.3333, 0.2231], ["Ga", 0.8333, 0.6667, 0.2231], ["Ga", 0.8333, 0.1667, 0.2231], ["N", 0.1667, 0.6667, 0.2368], ["N", 0.3333, 1.0, 0.2368], ["N", 0.1667, 0.1667, 0.2368], ["N", 0.3333, 0.5, 0.2368], ["N", 0.5, 0.8333, 0.2368], ["N", 0.5, 0.3333, 0.2368], ["N", 0.6667, 0.6667, 0.2368], ["N", 0.8333, 1.0, 0.2368], ["N", 0.6667, 0.1667, 0.2368], ["N", 0.8333, 0.5, 0.2368], ["N", 0.0, 0.8333, 0.2368], ["N", 1.0, 0.3333, 0.2368], ["H", 0.3333, 1.0, 0.2587], ["H", 0.1667, 0.1667, 0.2587], ["H", 0.3333, 0.5, 0.2587], ["H", 0.5, 0.8333, 0.2587], ["H", 0.6667, 0.6667, 0.2587], ["H", 0.6667, 0.1667, 0.2587], ["H", 0.8333, 0.5, 0.2587], ["H", 0.0, 0.8333, 0.2587], ["H", 1.0, 0.3333, 0.2587], ["N", 0.9883, 0.6538, 0.7419], ["O", 0.5094, 0.1774, 0.9133], ["O", 0.9593, 0.8695, 0.8685], ["O", 0.631, 0.0522, 0.6982], ["O", 0.8134, 0.3097, 0.9122], ["O", 0.142, 0.4906, 0.7462], ["Sc", 0.3296, 0.3314, 0.665], ["O", 0.8648, 0.006, 0.6939], ["O", 0.6758, 0.8169, 0.963], ["O", 0.1356, 0.4949, 0.9066], ["Sc", 0.5687, 0.2496, 0.8695], ["O", 0.1542, 0.8299, 0.7972], ["Sc", 0.0155, 0.8439, 0.8249], ["O", 0.3993, 0.2298, 0.8562], ["O", 0.3434, 0.3359, 0.9115], ["Sc", 0.1517, 0.3452, 0.7193], ["Sc", 0.68, 0.1723, 0.6637], ["O", 0.831, 0.1628, 0.6415], ["Sc", 0.1697, 0.1764, 0.9343], ["Sc", 0.4599, 0.8484, 0.7772], ["Sc", 0.0244, 0.8511, 0.9267], ["O", 0.5111, 0.0103, 0.6417], ["O", 0.3777, 0.2626, 0.7954], ["O", 0.6619, 0.3274, 0.6406], ["Zr", 0.1867, 0.4881, 0.8204], ["N", 0.3474, 0.6803, 0.6438], ["O", 0.3041, 0.1659, 0.6415], ["N", 0.1915, 0.0117, 0.7457], ["O", 0.678, 0.5798, 0.7543], ["Sc", 0.8343, 0.8302, 0.6648], ["O", 0.7023, 0.9809, 0.9108], ["Zr", 0.6159, 0.6776, 0.9301], ["N", 0.5012, 0.4928, 0.6447], ["O", 0.193, 0.0112, 0.9127], ["O", 0.126, 0.2961, 0.8078], ["O", 0.5138, 0.7299, 0.7499], ["Zr", 0.3102, 0.0559, 0.7835], ["O", 0.4609, 0.0086, 0.7991], ["Sc", 0.8243, 0.4294, 0.8306], ["Sc", 0.6624, 0.9067, 0.7189], ["N", 0.3434, 0.1792, 0.9602], ["O", 0.5662, 0.5693, 0.8046], ["N", 0.1666, 0.8301, 0.9556], ["Sc", 0.1552, 0.5154, 0.6631], ["O", 0.4795, 0.3386, 0.6918], ["Zr", 0.5045, 0.6615, 0.6654], ["O", 0.9652, 0.6567, 0.9106], ["N", 0.8178, 0.1539, 0.9592], ["O", 0.84, 0.3276, 0.7463], ["Sc", 0.5317, 0.6588, 0.8366], ["Sc", 0.9732, 0.3092, 0.7726], ["O", 0.6909, 0.2129, 0.8438], ["Sc", 0.6655, 0.1292, 0.9298], ["Zr", 0.3395, 0.0182, 0.9394], ["Zr", 0.6874, 0.7506, 0.7794], ["O", 0.8219, 0.813, 0.9182], ["O", 0.9884, 0.1322, 0.9123], ["Sc", 0.8247, 0.4699, 0.9309], ["O", 0.5187, 0.516, 0.9609], ["Sc", 0.1699, 0.9946, 0.6631], ["O", 0.2892, 0.792, 0.7495], ["N", 0.9884, 0.4945, 0.9582], ["Sc", 0.9544, 0.0683, 0.8097], ["Zr", 0.3651, 0.8609, 0.6677], ["O", 0.3221, 0.4995, 0.695], ["Sc", 0.6725, 0.0617, 0.8187], ["Zr", 0.1104, 0.6528, 0.777], ["Zr", 0.8236, 0.6555, 0.8762], ["Zr", 0.1645, 0.8373, 0.7214], ["Sc", 0.3329, 0.6554, 0.7247], ["N", 0.0135, 0.3481, 0.6924], ["O", 0.5854, 0.8302, 0.8097], ["O", 0.6808, 0.6919, 0.6925], ["Zr", 0.5009, 0.3471, 0.9369], ["O", 0.7237, 0.3168, 0.696], ["O", 0.7119, 0.4476, 0.8663], ["N", 0.0086, 0.4786, 0.8056], ["N", 0.328, 0.492, 0.8521], ["Zr", 0.6627, 0.4639, 0.6688], ["O", 0.7057, 0.3891, 0.7982], ["Sc", 0.648, 0.1728, 0.733], ["O", 0.1445, 0.0589, 0.8182], ["O", 0.8261, 0.0403, 0.8439], ["Zr", 0.9242, 0.4552, 0.7125], ["O", 0.998, 0.9999, 0.6431], ["O", 0.6774, 0.7206, 0.8682], ["O", 0.008, 0.5087, 0.6412], ["O", 0.3119, 0.6636, 0.9608], ["O", 0.2, 0.8559, 0.6419], ["O", 0.5029, 0.0092, 0.9592], ["O", 0.8362, 0.5681, 0.6944], ["O", 0.4748, 0.7892, 0.6955], ["Zr", 0.8295, 0.6893, 0.7253], ["O", 0.1597, 0.3346, 0.6431], ["Sc", 0.2807, 0.2566, 0.8307], ["O", 0.1721, 0.1818, 0.6963], ["Sc", 0.824, 0.9391, 0.8773], ["N", 0.8651, 0.8564, 0.8023], ["O", 0.0098, 0.9867, 0.96], ["O", 0.6663, 0.3493, 0.9603], ["O", 0.456, 0.6569, 0.9081], ["N", 0.3105, 0.9872, 0.6928], ["Sc", 0.9797, 0.1719, 0.6667], ["Sc", 0.9908, 0.315, 0.9333], ["Sc", 0.0097, 0.0253, 0.7268], ["O", 0.6714, 0.5297, 0.9173], ["O", 0.0363, 0.1935, 0.7486], ["O", 0.6261, 0.9985, 0.7528], ["O", 0.8342, 0.1432, 0.7935], ["N", 0.143, 0.3134, 0.9574], ["N", 0.4907, 0.2088, 0.7509], ["Sc", 0.3546, 0.1642, 0.717], ["O", 0.1938, 0.6816, 0.6951], ["O", 0.9218, 0.643, 0.8412], ["Zr", 0.5654, 0.392, 0.7762], ["O", 0.8085, 0.6579, 0.6429], ["Zr", 0.1563, 0.6423, 0.9382], ["Zr", 0.3027, 0.4806, 0.8949], ["Zr", 0.8384, 0.9972, 0.9423], ["O", 0.8156, 0.8601, 0.7422], ["O", 0.6679, 0.8189, 0.6425], ["O", 0.0034, 0.8591, 0.6985], ["O", 0.2958, 0.6514, 0.7966]]}, "definitions": "The barrier for holes is the channel's valence edge less the insulator's, and that for electrons is the insulator's conduction edge less the channel's. By our own rule, the glass's valence edge passes over one filled level for every 20 anions, which in oxides usually puts it 0.2 to 0.7 eV under the highest, and with nitrogen can put it further. Its conduction edge passes over up to as many empty levels that are spread over fewer than ten atoms.", "run_times": ["r²SCAN and HSE06 on the channel's crystal (4 atoms): 11 s on 16 vCPUs (Intel Xeon).", "melt, quench and vibrations of the glass with PET-MAD, 6 runs (107 atoms): 2,643 to 2,856 s each on 4 vCPUs (AMD EPYC).", "r²SCAN relaxation of the glass in the DFT code, 6 runs (107 atoms): 158 to 293 s each on 16 vCPUs (Intel Xeon).", "levels of the glass in the DFT code, once with HSE06 and twice with dielectric-dependent PBE0, 6 runs (107 atoms): 425 to 522 s each on 16 vCPUs (Intel Xeon).", "melt and quench of the insulator on the channel with PET-MAD, 10 runs (291 atoms): 739 to 2,515 s each on 16 vCPUs (AMD EPYC, Intel Xeon).", "r²SCAN relaxation of the stack in the DFT code, 10 runs (381 atoms): 373 to 883 s each on 16 vCPUs (Intel Xeon)."]}